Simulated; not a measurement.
{"formula": "Ba2Pd4InSn3", "space_group": "P-4m2", "property": "electric field gradients and quadrupole couplings", "method": {"name": "r²SCAN", "program": "dft", "known_error": "In our tests on 74 crystals, 83 quadrupole couplings of various elements lay typically 10% from the measured ones, and within 25% four times in five, though small ones can be far off."}, "notes": ["Spin–orbit coupling is left out, which can move the gradients at and beside In and Sn. In our tests it moved some heavy elements' by next to nothing, and Bi's in Bi₂Se₃ by over half."], "caution": "Some of these results are doubtful; see the notes after them.", "values": {"sites": null}, "structure": {"cell": {"a": 4.768, "c": 10.784}, "sites": [["Ba", "2g", 0, 0.5, 0.2453], ["Pd", "1a", 0, 0, 0], ["Pd", "1b", 0.5, 0.5, 0], ["Pd", "2g", 0, 0.5, 0.6293], ["In", "1c", 0.5, 0.5, 0.5], ["Sn", "1d", 0, 0, 0.5], ["Sn", "2g", 0, 0.5, 0.8829]], "relaxed_in": "r²SCAN", "starting_structure": "a calculated one from the Alexandria database"}, "ground_state": {"method": "r²SCAN", "program": "dft", "energy_above_hull_meV_per_atom": 1, "magnetic_order": "none"}, "notes_on_the_results": {"notes": ["The gradients are for atoms at rest. Vzz is the tensor's principal value of largest size, in 10²¹ V/m², and η its asymmetry. C_Q is the size of eQVzz/h, for ¹¹⁵In, which has spin 9/2 and Q = +772 mb (Stone, IAEA, INDC(NDS)-0833, 2021). A site's number counts its element's sites in the structure's order. None is given as a value, since a gradient at In didn't settle.", "The gradient at In didn't settle, since its Vzz of about +0.10 changes by 0.12 on a coarser mesh of k-points.", "Vzz at other sites: Ba −1.28 (with η = 0.98, so of unsure sign), Pd1 +5.58, Pd2 +5.30, Pd3 +4.67, Sn1 −9.72, Sn2 −1.15.", "At another element's site that isn't called unsure, a coarser mesh of k-points may change the gradient by up to a quarter, or by 0.04 × 10²¹ V/m² where it is small."]}, "run_times": {"this_property": ["r²SCAN single point with electric field gradients, 2 runs (10 atoms): 22 s (768 k-points) and 31 s (1,620 k-points) on 16 vCPUs (AMD EPYC)."]}}